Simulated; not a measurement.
{"formula": "RbI3", "space_group": "Pnma", "property": "Bader charges", "method": {"name": "r²SCAN+rVV10, with Bader's analysis of the density", "program": "our DFT code", "known_error": "In our tests on over 100 crystals, our DFT code's and VASP's mean charges of an element differed by 0.01 e in the median, and by about 0.3 e at most, in perchlorates, where our DFT code's match a calculation with all the electrons."}, "notes": ["Sites are numbered by element in the order of the structure's list, and are given only where an element's atoms differ by 0.05 e or more.", "A Bader charge is not an oxidation state: in a salt it's usually smaller, and in an alloy it also counts how the atoms share the space.", "Our own script averages the atoms' charges, and gives any maximum of the density on a bond between two like atoms of a non-metal or metalloid to those atoms.", "The values leave out spin–orbit coupling.", "The remaining notes are on the crystal's structure and ground state.", "The gap of a halide in r²SCAN+rVV10 is typically 25 to 35% too narrow, by our tests.", "With spin–orbit coupling a gap in r²SCAN+rVV10 is usually too narrow, so it needn't be nearer the real one than the gap without."], "values": {"mean_charges_e": {"Rb": 0.84, "I": -0.28}, "charges_of_unlike_sites_e": {"I1": -0.03, "I2": -0.48, "I3": -0.33}, "mean_basin_volumes_Å3": {"Rb": 29.5, "I": 47.3}}, "structure": {"cell": {"a": 10.742, "b": 6.556, "c": 9.73}, "sites": [["Rb", "4c", 0.1695, 0.25, 0.0272], ["I", "4c", 0.1253, 0.25, 0.5443], ["I", "4c", 0.3428, 0.25, 0.3468], ["I", "4c", 0.4228, 0.25, 0.7625]], "relaxed_in": "r²SCAN+rVV10", "starting_structure": "a calculated one from the Materials Project"}, "ground_state": {"method": "r²SCAN+rVV10", "program": "our DFT code", "energy_above_hull_meV_per_atom": 0, "magnetic_order": "none"}, "run_times": {"this_property": ["Our DFT code, r²SCAN+rVV10 single point with Bader charges (16 atoms, 60 k-points): 19 s on 16 vCPUs (AMD EPYC)."]}}